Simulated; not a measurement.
{"formula": "K5SbO4Br2", "space_group": "Amm2", "property": "effective masses", "method": {"name": "r²SCAN+rVV10 without spin–orbit coupling or phonons, as the bare bands' conductivity masses, averaged over each edge's carriers at 300 K", "program": "The DFT code and BoltzTraP2 26.3.1", "known_error": "We have no test on bands as narrow as its holes', whose masses depend strongly on the functional, and whose real carriers often hop as small polarons, while in our tests the electrons' masses of 12 semiconductors were 8% off HSE06's."}, "notes": ["A carrier's mass is the harmonic mean over directions.", "The distance to the next band is the least at one k-point, among the states within 0.1 eV of the edge.", "Spin–orbit coupling on its heavy atoms can change the masses markedly.", "Values are capped at 50 mₑ. A heavier mass is only rough, and the interpolation's noise can make it far too light.", "Coordinates of k are in the reciprocal axes of the conventional cell.", "The remaining notes are on the crystal's structure and ground state.", "The gap in r²SCAN+rVV10 is typically 20 to 30% too narrow, by our tests."], "values": {"electron_mass_mₑ": 0.58, "electron_masses_by_direction_mₑ": {"along b": 0.54, "along c": 0.58, "along a": 0.64}, "electron_density_of_states_mass_mₑ": 0.57, "effective_density_of_conduction_states_at_300_K_per_cm3": 1.1e+19, "conduction_bottom_at": "Γ", "distance_to_the_next_conduction_band_eV": 2.39, "hole_mass_mₑ": 4.7, "hole_masses_by_direction_mₑ": {"along c": 2.7, "along b": 3.8, "along a": "over 50"}, "hole_density_of_states_mass_mₑ": 6.0, "effective_density_of_valence_states_at_300_K_per_cm3": 3.6e+20, "valence_top_at": "zone-boundary point k = (0, 1, 0)", "distance_to_the_next_valence_band_eV": 0.6}, "structure": {"cell": {"a": 8.468, "b": 10.263, "c": 6.572}, "sites": [["K", "2a", 0, 0, 0], ["K", "8f", 0.3, 0.1792, 0.347], ["Sb", "2b", 0.5, 0, 0.8619], ["O", "4c", 0.3231, 0, 0.0382], ["O", "4e", 0.5, 0.1476, 0.688], ["Br", "4d", 0, 0.182, 0.6181]], "relaxed_in": "r²SCAN+rVV10", "starting_structure": "a calculated one from the Alexandria database"}, "ground_state": {"method": "r²SCAN+rVV10", "program": "dft", "energy_above_hull_meV_per_atom": 83, "magnetic_order": "none"}, "notes_on_the_results": {"notes": ["Holes, whose edge lies at the zone-boundary point k = (0, 1, 0): 2.71 mₑ along c, 3.77 along b and 1200 along a, with a harmonic mean of 4.73. Their density-of-states mass, with all bands and valleys, is 5.95 mₑ. At the edge's own wavevector, the next band lies 0.69 eV lower. Among the states within 0.1 eV of the edge, that vertical distance falls to about 0.60 eV."]}, "run_times": {"this_property": ["r²SCAN+rVV10 single point with band energies, 5 runs (12 atoms, 45 k-points): from 11 s (bands at 96 k-points) to 38 s (bands at 230 k-points) on 16 vCPUs, summing to 1.8 min.", "BoltzTraP2, band interpolation and Boltzmann transport (12 atoms, 2 bands, 328 irreducible k-points): 3 s on 4 vCPUs (AMD EPYC).", "Together these used 28 vCPU-minutes."]}}